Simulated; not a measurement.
{"formula": "AgMg2AlSe4", "space_group": "I-42m", "property": "Pockels effect", "method": {"name": "r²SCAN perturbation theory for χ⁽²⁾, the Raman tensors and the Born charges, and r²SCAN+rVV10 finite displacements for the vibrations at Γ, in a clamped cell at 0 K and at low optical frequency", "program": "The DFT code, with our own scripts for combining those by Veithen, Gonze and Ghosez's formula", "known_error": "In our tests on ten bulk crystals with gaps over 1.5 eV in r²SCAN, a main entry was typically 16% from the measured one and 0.6 to 1.3 times it, but three or four times off against films of AlN and GaN, and other entries were rougher."}, "notes": ["r is in Voigt's notation, with x, y and z along a, b and c. Symmetry gives the entries that aren't listed, and all change sign in the inverted crystal.", "Each largest value is over all polarisations of the light and directions of the field. The field's sense, which isn't given, is the one that makes r positive, and its parts' signs follow that.", "A field E changes the refractive index n by −n³rE/2.", "The remaining notes are on the crystal's structure and ground state.", "r²SCAN+rVV10 puts Cu's and Ag's filled d levels too high, so such a compound's gap is typically 0.6 to 1.1 eV too narrow, and can close."], "caution": "Some of these results are doubtful; see the notes after them.", "values": {"largest_r_pm_per_V": 1.06, "largest_n3r_pm_per_V": 12.1, "largest_n3r_over_the_permittivity_along_the_field_pm_per_V": 1.66, "of_the_largest_r": {"light_polarised": "at θ = 58° from z and φ = 45° from x", "field": "at θ = 49° from z and φ = 45° from x", "electrons_part_pm_per_V": 0.89, "ions_part_pm_per_V": 0.17, "clamped_permittivity_along_the_field": 7.31, "vibrations_that_give_most": [{"frequency_cm-1": 157, "part_pm_per_V": 0.2, "kinetic_energy": "81% on Se and 14% on Ag"}, {"frequency_cm-1": 141, "part_pm_per_V": 0.2, "kinetic_energy": "61% on Se and 35% on Ag"}, {"frequency_cm-1": 285, "part_pm_per_V": -0.1, "kinetic_energy": "82% on Mg and 17% on Se"}]}, "r_pm_per_V": {"r63": 0.97, "r41": 0.89}, "electrons_parts_pm_per_V": {"r63": 0.75, "r41": 0.79}, "ions_parts_pm_per_V": {"r63": 0.22, "r41": 0.1}, "refractive_indices_for_light_polarised": {"across c": 2.269, "along c": 2.211}}, "structure": {"cell": {"a": 5.971, "c": 11.289}, "sites": [["Ag", "2a", 0, 0, 0], ["Mg", "4d", 0, 0.5, 0.25], ["Al", "2b", 0, 0, 0.5], ["Se", "8i", 0.2305, 0.2305, 0.3775]], "relaxed_in": "r²SCAN+rVV10", "starting_structure": "a calculated one from the Alexandria database"}, "ground_state": {"method": "r²SCAN+rVV10", "program": "dft", "energy_above_hull_meV_per_atom": 10, "magnetic_order": "none"}, "notes_on_the_results": {"notes": ["The electrons' response keeps r²SCAN's own gap, which is about 2.5 eV on its k-mesh, though a mesh can miss the band edges. The cell is clamped, as above its acoustic resonances, so the part that a piezoelectric strain adds is left out.", "The product n³r is largest for about the same light and field as r.", "The ratio of n³r to the clamped permittivity along the field is largest for about the same light and field as r.", "The k-points, the basis and the real-space grids leave an error of up to about 21% of the largest entry of χ⁽²⁾ or of the Raman tensors. That is the program's own bound, whose part from the k-points was 2 to 25 times the true error in our tests."]}, "run_times": {"this_property": ["r²SCAN DFPT Raman tensors and χ⁽²⁾ with their ground state, 2 runs (8 atoms, 6×6×6 k-mesh for the field's response in a reduced basis): 8.0 min (5×5×5 k-mesh) and 10 min (4×4×4 k-mesh) on 16 vCPUs (Intel Xeon).", "r²SCAN+rVV10 finite-difference Γ-point phonons with their ground state (8 atoms, 75 k-points): 81 s on 16 vCPUs (AMD EPYC).", "r²SCAN DFPT permittivity and Born charges with their ground state (8 atoms, 75 k-points, 144-point k-mesh for the field's response in a reduced basis): 5.5 min on 4 vCPUs (AMD EPYC).", "Together these used 5.5 vCPU-hours."]}}